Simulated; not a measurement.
{"material": "amorphous Fe₇₂B₂₈", "nominal_atomic_percent": {"B": 28.0, "Fe": 72.0}, "how_its_cells_were_made": "The learned potential PET-OMat-S 1.0 cooled 4 melts of about 100 atoms (starting temperature 2500 to 2700 K) at 68 to 75 K/ps, with its pressure corrected to DFT's, to 45% of their starting temperature, and then to 300 K in a few ps. VASP, in r²SCAN at one k-point, with collinear spin from a ferromagnetic start, then relaxed each glass's atoms and volume at 0 K. So fast a quench leaves more disorder than a real glass has, and the composition may really crystallise or unmix.", "cell": "Number 1 of 4. One cell's values scatter about the glass's.", "atoms_in_the_cell": {"B": 28, "Fe": 72}, "structure": {"method": "A learned potential's quench, relaxed in r²SCAN by VASP.", "cubic_cell_side_angstrom": 10.014, "positions_angstrom": {"B": [[5.06, 1.97, 4.85], [6.49, 6.29, 8.32], [9.1, 8.18, 8.97], [7.85, 5.19, 5.36], [2.05, 0.41, 3.85], [0.69, 2.14, 1.6], [6.89, 1.17, 1.12], [8.12, 2.89, 3.34], [4.15, 2.06, 9.29], [5.6, 8.85, 9.52], [1.03, 1.0, 8.6], [4.19, 5.28, 3.78], [6.71, 2.92, 8.37], [4.33, 0.53, 5.8], [8.64, 4.33, 0.19], [5.95, 9.12, 3.57], [0.01, 1.12, 0.23], [3.15, 7.08, 8.36], [9.16, 7.66, 7.29], [3.1, 7.69, 6.74], [5.78, 2.71, 9.81], [0.7, 4.91, 8.43], [9.68, 2.0, 8.13], [6.97, 0.09, 7.27], [8.56, 3.72, 6.14], [6.91, 8.18, 4.77], [2.88, 3.43, 6.6], [9.64, 7.4, 0.34]], "Fe": [[4.66, 5.77, 9.16], [8.53, 6.16, 8.83], [4.82, 6.43, 6.91], [9.4, 3.78, 2.01], [0.73, 3.26, 6.6], [2.45, 5.43, 7.09], [1.73, 7.57, 1.16], [0.38, 3.16, 9.71], [2.98, 5.79, 2.26], [7.16, 8.36, 8.31], [7.28, 6.93, 6.47], [4.79, 1.55, 1.27], [8.19, 6.0, 1.32], [5.79, 9.42, 1.51], [0.22, 9.4, 4.4], [0.64, 9.23, 9.91], [8.21, 9.38, 0.66], [8.98, 0.07, 8.28], [2.17, 8.28, 3.52], [2.17, 9.1, 8.11], [2.15, 4.27, 4.53], [6.81, 3.2, 4.95], [0.67, 2.12, 3.78], [2.63, 9.42, 5.65], [0.81, 0.13, 2.11], [4.44, 7.65, 2.83], [4.77, 8.35, 5.21], [3.12, 9.6, 1.69], [0.91, 7.67, 6.0], [8.71, 6.97, 4.46], [5.92, 6.01, 4.66], [5.46, 1.84, 6.96], [2.93, 1.97, 5.1], [3.93, 7.71, 0.26], [7.55, 4.94, 3.28], [6.92, 7.45, 2.68], [4.89, 9.22, 7.43], [4.24, 0.3, 3.69], [3.03, 1.36, 7.49], [0.75, 6.03, 3.37], [5.47, 5.51, 1.89], [8.04, 9.44, 3.42], [4.06, 3.75, 0.68], [2.24, 1.5, 0.22], [4.52, 4.15, 5.56], [6.44, 1.4, 3.2], [1.79, 3.89, 1.75], [8.16, 2.21, 9.81], [3.1, 6.55, 4.93], [8.73, 1.37, 2.14], [6.72, 4.57, 7.04], [2.72, 1.94, 2.57], [8.78, 3.88, 8.16], [6.41, 0.28, 5.32], [9.61, 7.93, 2.3], [6.82, 3.32, 1.65], [9.53, 4.19, 4.45], [8.66, 1.5, 4.8], [0.89, 7.04, 8.53], [2.44, 5.5, 9.71], [6.67, 4.59, 9.63], [9.67, 5.62, 6.57], [6.37, 7.14, 0.28], [7.93, 1.9, 7.02], [3.96, 10.0, 9.5], [0.4, 5.56, 0.67], [4.61, 3.77, 8.02], [0.65, 0.76, 6.41], [6.34, 0.75, 9.12], [8.46, 9.19, 6.02], [2.39, 3.38, 8.67], [4.63, 3.34, 3.19]]}}, "density": {"method": "The volume that VASP's r²SCAN gave after the learned potential's quench.", "known_error": "Against 31 measured amorphous metals it was 3% high on average, and its root-mean-square error in a change was 9%.", "g_per_cm3": 7.15}}